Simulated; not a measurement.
{"formula": "ZrZnAl", "space_group": "P-6m2", "property": "orbital make-up of the electronic states", "method": {"name": "r²SCAN, with Löwdin's projections of the states", "program": "our DFT code", "known_error": "In our tests on 61 crystals, our DFT code and VASP agreed within 0.05 eV on a centre and 1 point on a share nine times in ten, but another choice of orbitals often changes a share by 10 to 60% of itself, and typically moves a centre by 0.1 eV, or by 0.3 for an early metal's d and 0.7 for a metal's p."}, "notes": ["Our DFT code projects the states on free atoms' orbitals, made orthogonal by Löwdin's method, and our own script averages over energy, so counts and shares are approximate.", "A shell's centre is the mean energy of the middle 80% of its filled states, over all its element's atoms, and its marks are the means around their 10% and 90% points. Its count includes its share of the bonds, so a formally empty shell has one too.", "In our tests against measurement (in arXiv:1505.05245 and arXiv:2007.11150), r²SCAN put the d states of Zn and Cd 1.6 to 3.2 eV too high.", "Energies are from the Fermi level, and states are counted down to −17 eV. A shell may have gaps between its marks, so its centre is a mean and needn't be a level. Weight in a distant band can pull a mark far out, and the centre too.", "Densities of states are of both spins, and are converged to about 5%, except beside narrow peaks and in dips. Those at the Fermi level are averaged over about 0.1 eV, so beside a steep edge they take in its tail.", "The rest of the states lies in shells that aren't named, such as most elements' outer s, or in no orbital, as between the atoms. Most metals' empty p shells aren't projected on, so their neighbours' counts and shares take in part of that weight."], "structure": {"cell": {"a": 4.32, "c": 3.232}, "sites": [["Zr", "1a", 0, 0, 0], ["Zn", "1d", "1/3", "2/3", 0.5], ["Al", "1f", "2/3", "1/3", 0.5]], "relaxed_in": "r²SCAN", "starting_structure": "a calculated one from the Alexandria database"}, "values": {"filled_shells": {"Zr 4d": {"electrons_per_atom": 3.4, "centre_eV": -1.93, "lower_mark_eV": -5.5, "upper_mark_eV": -0.4}, "Zn 3d": {"electrons_per_atom": 9.9, "centre_eV": -7.54, "lower_mark_eV": -7.8, "upper_mark_eV": -7.3}, "Al 3p": {"electrons_per_atom": 2.7, "centre_eV": -2.87, "lower_mark_eV": -6.6, "upper_mark_eV": -1.0}}, "states_at_the_fermi_level_per_eV_per_atom": 0.35, "mean_states_per_eV_per_atom_in_ranges_from_the_fermi_level": {"−1.5 to 0 eV": 0.57, "−0.3 to 0 eV": 0.4, "0 to 0.3 eV": 0.3, "0 to 1.5 eV": 0.39}, "shares_at_the_fermi_level_percent": {"Zr 4d": 76, "Al 3p": 12, "Zn 3d": 2, "the rest": 11}, "states_at_the_fermi_level_per_eV_per_atom_of_its_element": {"Zr 4d": 0.79, "Zn 3d": 0.017, "Al 3p": 0.13}}, "ground_state": {"method": "r²SCAN", "program": "our DFT code", "energy_above_hull_meV_per_atom": 11, "magnetic_order": "none"}, "notes_on_the_results": {"notes": ["Within 1.5 eV of the Fermi level the density of states, per eV and atom and averaged over about 0.1 eV, is highest (0.86) at −1.05 eV. It stays above half of that from −2.58 to −0.33 eV, which reaches beyond those 1.5 eV. Within 1.5 eV of the Fermi level it is lowest (0.27) at +0.45 eV.", "The remaining notes are on the crystal's structure and ground state.", "The crystal lies 11 meV per atom above another structure of this formula, one built by analogy with a form of HfZnAl, in space group Imma."]}, "run_times": {"this_property": ["Our DFT code, r²SCAN single point with density of states (3 atoms, 1,100 k-points, 6,480-point k-mesh for the density of states): 20 s on 4 vCPUs (AMD EPYC)."]}}